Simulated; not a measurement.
{"subject": "Diffusion of P in place of Ti, with one Ti vacancy, along the (113) twin boundary of TiSi2 (C54)", "series": ["Vacancies, alone or with a guest, diffusing along the (113) twin boundary of TiSi2 (C54), in which the moving element changes", "Diffusion of P in place of Ti, with one Ti vacancy, along grain boundaries of TiSi2 (C54), in which the boundary changes"], "method": "Plane-wave PAW r²SCAN, at a cutoff of 360 eV, with no spin–orbit coupling, zero-point energy, tunnelling or entropy. The periodic cell has 144 sites and one defect, 8.3 Å from its images. Its size is fixed, as are the atoms at its second boundary, 14.3 Å away. The perfect crystal's cell has 96 sites, and meshes that are about as dense. A learned potential proposed the defect's forms and the hops between them, some of several atoms at once, within about 4.5 Å of the boundary. An optimiser of ours then relaxed on r²SCAN's forces the forms that might be lowest, and the forms and saddles of the lowest routes, aiming at 0.03 eV/Å, on 5 k-points and with a Gaussian smearing of 0.25 eV. Those runs had no spin. It passed by those of the host's hops that the potential, corrected by the case's DFT results, put about 0.3 eV or more under their route's top. For some lesser hop it found only a path that stays under the route's top, and no saddle. Hops in which atoms pass from site to site in a ring round the cell, or that take an antisite about half its width from the rest of the defect, were left out. Each relaxed hop was traced from end to end, in steps that move no atom by more than about 1 Å, so a short one may have no points but its ends and its top. No frequencies were calculated. Each energy is a single point on 28 k-points, with a search for lower electronic states, extrapolated from a smearing of 0.15 eV. There the program solves a few k-points and interpolates to the rest, and the search's trials take a coarser mesh. The other methods are such single points on r²SCAN's deciding structures, on 28 k-points, scaled to their own volume of TiSi2: PBEsol (330 eV, lengths × 0.996) and RPBE (330 eV, lengths × 1.0114). Lengths, charges and moments are r²SCAN's. A route is a chain of hops that carries P on without end, at least partly along the named direction, and its migration barrier is its highest point over that defect's lowest form. A guest and its vacancy or extra atom travel together, within about half the cell's width, so routes on which they part are left out. Of the host's atoms only Ti was sent from site to site, so forms and routes with antisites weren't sought, though any that turned up count. They could raise or lower the barrier. Each migration barrier counts from the lowest state in its own cell, so where the boundary binds the mover it can have a higher one than the crystal and still carry more.", "known_errors": "In random cases without a gap, a second search, twice as hard and on another potential, changed the easiest direction's value by 0.03 eV on average (2% of the mean value), and by over 0.1 eV in 4 of 32, and the other direction's by 0.02 eV on average (1% of the mean value), and by over 0.1 eV in 3 of 32. In tests, mostly of metals' grain boundaries, a new search in a cell of about twice the area changed the easiest direction's value by 0.15 eV on average (8% of the mean value), and by over 0.1 eV in 7 of 12, and the other direction's by 0.13 eV on average (6% of the mean value), and by over 0.1 eV in 3 of 11. One ordered boundary or interface at 0 K isn't a real one, which is more disordered and has many routes. ", "lab_check": "Too few measurements could be compared to pass or fail our migration barriers in conducting compounds. The mean error of r²SCAN was 1.56 eV for 3 loosely measured activation energies of guests in films of TiN (205% of their size, with all of ours too high). Such measurements disagree widely, and a film may have open gaps between its grains.", "clean_boundary": {"method": "r²SCAN", "crystal": "C54", "disorientation_deg": 68.98, "energy_J_m2": 1.369, "excess_volume_A": 0.21, "roomiest_hole_radius_A": 2.13, "roomiest_hole_radius_in_the_bulk_A": 1.74, "repeat_in_coincidence_cells": 1, "found_by": "A search of 7,218 trials on interatomic potentials, ranked by the learned PET-MAD, varied the grains' slide, the boundary's number of atoms and its repeat, at the crystal's composition. r²SCAN relaxed the lowest candidates, and this is the lowest of those that ended soundly, or the simplest that ties with it. Another form lies within 3% of its energy."}, "doubts": ["At the boundary a lone Ti vacancy's lowest route passes through antisites in r²SCAN. Those weren't sought systematically beside the guest, so the guest's barrier may be too high, and its values don't compare with that vacancy's.", "Some of these results are doubtful; see the notes after them."], "in_the_perfect_crystal": [{"defect": "P in place of Ti, with one Ti vacancy", "searched": {"PET-MAD": {"starts": 30, "forms": 36, "paths": 192}, "r²SCAN": {"forms": 9, "paths": 4}}, "forms": [{"form": "A", "P": {"neighbours_A": {"Si": [2.49, 2.49, 2.66, 2.76, 2.89, 2.96], "Ti": [2.51, 2.67, 2.73]}, "next_atom_beyond_those_A": 3.12, "Voronoi_volume_A3": 15.1, "from_the_nearest_Ti_site_A": 2.53, "Bader_charge_e": -1.04}, "antisites": ["P on Si, 2.7 Å from the empty site", "Si on Ti, 4.6 Å from the empty site"], "element_of_the_empty_site": "Ti", "emptiest_Ti_site_before_it_was_emptied": {"neighbours_A": {"Si": [2.55, 2.55, 2.55, 2.55, 2.74, 2.74, 2.74, 2.74, 2.78, 2.78], "Ti": [3.19, 3.19, 3.19, 3.19]}, "next_atom_beyond_those_A": 4.18, "Voronoi_volume_A3": 14.0}, "nearest_atom_to_that_site_now_A": 2.22, "P_to_that_A": 2.74, "host_atoms_well_off_their_sites": 1, "over_the_lowest_form_eV": {"r²SCAN": 0.0}}, {"form": "B", "P": {"neighbours_A": {"Si": [2.31, 2.43, 2.46, 2.72, 2.9], "Ti": [2.44, 2.53, 2.66]}, "next_atom_beyond_those_A": 2.97, "Voronoi_volume_A3": 14.1, "from_the_nearest_Ti_site_A": 2.46, "Bader_charge_e": -1.32}, "antisites": ["P on Si, 2.8 Å from the empty site", "Si on Ti, 3.2 Å from the empty site"], "element_of_the_empty_site": "Ti", "emptiest_Ti_site_before_it_was_emptied": {"neighbours_A": {"Si": [2.55, 2.55, 2.55, 2.55, 2.74, 2.74, 2.74, 2.74, 2.78, 2.78], "Ti": [3.19, 3.19, 3.19, 3.19]}, "next_atom_beyond_those_A": 4.18, "Voronoi_volume_A3": 14.0}, "nearest_atom_to_that_site_now_A": 2.39, "P_to_that_A": 3.03, "host_atoms_well_off_their_sites": 1, "over_the_lowest_form_eV": {"r²SCAN": 0.02}}, {"form": "C", "P": {"neighbours_A": {"Si": [2.24, 2.38, 2.44], "Ti": [2.57, 2.7]}, "next_atom_beyond_those_A": 2.9, "Voronoi_volume_A3": 15.7, "from_the_nearest_Ti_site_A": 1.85, "Bader_charge_e": -1.25}, "emptiest_Ti_site_before_it_was_emptied": {"neighbours_A": {"Si": [2.55, 2.55, 2.55, 2.55, 2.74, 2.74, 2.74, 2.74, 2.78, 2.78], "Ti": [3.19, 3.19, 3.19, 3.19]}, "next_atom_beyond_those_A": 4.18, "Voronoi_volume_A3": 14.0}, "nearest_atom_to_that_site_now_A": 0.95, "P_to_that_A": 3.19, "host_atoms_well_off_their_sites": 1, "over_the_lowest_form_eV": {"r²SCAN": 0.2}}, {"form": "D", "P": {"neighbours_A": {"Si": [2.2, 2.27, 2.27, 2.28], "Ti": [2.55, 2.58, 2.74]}, "next_atom_beyond_those_A": 3.67, "Voronoi_volume_A3": 13.7, "from_the_nearest_Ti_site_A": 2.49, "Bader_charge_e": -2.06}, "emptiest_Ti_site_before_it_was_emptied": {"neighbours_A": {"Si": [2.55, 2.55, 2.55, 2.55, 2.74, 2.74, 2.74, 2.74, 2.78, 2.78], "Ti": [3.19, 3.19, 3.19, 3.19]}, "next_atom_beyond_those_A": 4.18, "Voronoi_volume_A3": 14.0}, "nearest_atom_to_that_site_now_A": 2.41, "P_to_that_A": 2.93, "over_the_lowest_form_eV": {"r²SCAN": 1.33}}], "main_hops": [{"hop": 1, "between_forms": ["D", "C"], "atoms_that_move_A": [["Si", 1.89], ["P", 1.7]], "P_at_the_top": {"neighbours_A": {"Si": [2.18, 2.22], "Ti": [2.33]}, "next_atom_beyond_those_A": 2.76, "Voronoi_volume_A3": 16.6, "Bader_charge_e": -1.35}, "top_over_its_two_ends_eV": {"r²SCAN": [0.73, 1.86]}, "top_over_the_lowest_form_eV": {"r²SCAN": 2.06}}, {"hop": 2, "between_forms": ["C", "A"], "atoms_that_move_A": [["Ti", 3.21], ["Si", 1.34]], "Ti_at_the_top": {"neighbours_A": {"P": [2.43], "Si": [2.48, 2.58, 2.59, 2.63, 2.81, 2.95]}, "next_atom_beyond_those_A": 3.6, "Voronoi_volume_A3": 18.0, "Bader_charge_e": 1.3}, "top_over_its_two_ends_eV": {"r²SCAN": [2.18, 2.38]}, "top_over_the_lowest_form_eV": {"r²SCAN": 2.38}}], "lowest_route_in_any_direction": {"hops_in_a_repeat": 12, "repeat_A": 4.88, "highest_hop": 2, "migration_barrier_eV": {"r²SCAN": 2.38, "PBEsol": 2.65, "RPBE": 2.27}}}], "at_the_boundary": [{"defect": "P in place of Ti, with one Ti vacancy", "searched": {"PET-MAD": {"starts": 126, "forms": 321, "paths": 1302}, "r²SCAN": {"forms": 91, "paths": 29, "further_tops_looked_at": 56}}, "forms": [{"form": "A", "P": {"height_A": 1.05, "neighbours_A": {"Si": [2.37, 2.37, 2.77], "Ti": [2.5, 2.5, 2.66, 2.66]}, "next_atom_beyond_those_A": 3.25, "Voronoi_volume_A3": 15.2, "from_the_nearest_Ti_site_A": 2.41, "Bader_charge_e": -1.44}, "emptiest_Ti_site_before_it_was_emptied": {"height_A": 1.2, "neighbours_A": {"Si": [2.51, 2.51, 2.54, 2.63, 2.64, 2.65, 2.68, 2.86]}, "next_atom_beyond_those_A": 3.15, "Voronoi_volume_A3": 15.1}, "nearest_atom_to_that_site_now_A": 1.45, "P_to_that_A": 3.51, "host_atoms_well_off_their_sites": 4, "over_the_lowest_form_eV": {"r²SCAN": 0.0}}, {"form": "B", "P": {"height_A": 1.06, "neighbours_A": {"Si": [2.3, 2.34, 2.83, 2.96], "Ti": [2.46, 2.48, 2.62, 2.69]}, "next_atom_beyond_those_A": 3.43, "Voronoi_volume_A3": 15.1, "from_the_nearest_Ti_site_A": 2.37}, "emptiest_Ti_site_before_it_was_emptied": {"height_A": 1.2, "neighbours_A": {"Si": [2.51, 2.51, 2.54, 2.63, 2.64, 2.65, 2.68, 2.86]}, "next_atom_beyond_those_A": 3.15, "Voronoi_volume_A3": 15.1}, "nearest_atom_to_that_site_now_A": 2.28, "P_to_that_A": 3.25, "host_atoms_well_off_their_sites": 4, "over_the_lowest_form_eV": {"r²SCAN": 1.39}}, {"form": "C", "P": {"height_A": 0.54, "neighbours_A": {"Si": [2.31, 2.35, 2.43, 2.51, 2.67], "Ti": [2.71, 2.72, 2.85]}, "next_atom_beyond_those_A": 3.66, "Voronoi_volume_A3": 14.8, "from_the_nearest_Ti_site_A": 2.6, "Bader_charge_e": -1.47}, "emptiest_Ti_site_before_it_was_emptied": {"height_A": 1.2, "neighbours_A": {"Si": [2.51, 2.51, 2.54, 2.63, 2.64, 2.65, 2.68, 2.86]}, "next_atom_beyond_those_A": 3.15, "Voronoi_volume_A3": 15.1}, "nearest_atom_to_that_site_now_A": 1.69, "P_to_that_A": 4.17, "host_atoms_well_off_their_sites": 3, "over_the_lowest_form_eV": {"r²SCAN": 1.4}}, {"form": "D", "P": {"height_A": 0.74, "neighbours_A": {"Si": [2.39, 2.41, 2.49, 2.56], "Ti": [2.47, 2.55]}, "next_atom_beyond_those_A": 3.0, "Voronoi_volume_A3": 15.6, "from_the_nearest_Ti_site_A": 1.08}, "emptiest_Ti_site_before_it_was_emptied": {"height_A": 1.33, "neighbours_A": {"Si": [2.52, 2.55, 2.55, 2.57, 2.62, 2.8, 2.82, 2.86], "Ti": [3.13]}, "next_atom_beyond_those_A": 3.24, "Voronoi_volume_A3": 15.9}, "nearest_atom_to_that_site_now_A": 2.17, "P_to_that_A": 4.45, "host_atoms_well_off_their_sites": 1, "over_the_lowest_form_eV": {"r²SCAN": 1.53}}, {"form": "E", "P": {"height_A": 0.49, "neighbours_A": {"Si": [2.36, 2.37, 2.39, 2.47], "Ti": [2.46]}, "next_atom_beyond_those_A": 2.89, "Voronoi_volume_A3": 16.0, "from_the_nearest_Ti_site_A": 1.73, "Bader_charge_e": -1.2}, "emptiest_Ti_site_before_it_was_emptied": {"height_A": 1.33, "neighbours_A": {"Si": [2.52, 2.55, 2.55, 2.57, 2.62, 2.8, 2.82, 2.86], "Ti": [3.13]}, "next_atom_beyond_those_A": 3.24, "Voronoi_volume_A3": 15.9}, "nearest_atom_to_that_site_now_A": 1.9, "P_to_that_A": 1.9, "over_the_lowest_form_eV": {"r²SCAN": 1.64}}, {"form": "F", "P": {"height_A": 0.84, "neighbours_A": {"Si": [2.25, 2.31, 2.33, 2.58, 2.76], "Ti": [2.56]}, "next_atom_beyond_those_A": 2.88, "Voronoi_volume_A3": 15.1, "from_the_nearest_Ti_site_A": 1.06, "Bader_charge_e": -1.58}, "emptiest_Ti_site_before_it_was_emptied": {"height_A": 0.5, "neighbours_A": {"Si": [2.56, 2.58, 2.63, 2.65, 2.66, 2.7, 2.73, 2.8, 2.91, 2.96]}, "next_atom_beyond_those_A": 3.24, "Voronoi_volume_A3": 15.3}, "nearest_atom_to_that_site_now_A": 2.25, "P_to_that_A": 2.42, "over_the_lowest_form_eV": {"r²SCAN": 1.72}}, {"form": "G", "P": {"height_A": 0.15, "neighbours_A": {"Si": [2.36, 2.39, 2.42, 2.57], "Ti": [2.59]}, "next_atom_beyond_those_A": 3.14, "Voronoi_volume_A3": 17.8, "from_the_nearest_Ti_site_A": 1.61, "Bader_charge_e": -1.06}, "emptiest_Ti_site_before_it_was_emptied": {"height_A": 1.33, "neighbours_A": {"Si": [2.52, 2.55, 2.55, 2.57, 2.62, 2.8, 2.82, 2.86], "Ti": [3.13]}, "next_atom_beyond_those_A": 3.24, "Voronoi_volume_A3": 15.9}, "nearest_atom_to_that_site_now_A": 2.21, "P_to_that_A": 2.21, "host_atoms_well_off_their_sites": 3, "over_the_lowest_form_eV": {"r²SCAN": 1.84}}], "main_hops": [{"hop": 1, "between_forms": ["G", "E"], "atoms_that_move_A": [["Si", 1.49], ["P", 1.43], ["Si", 1.42], ["Si", 0.96]], "P_at_the_top": {"height_A": 0.09, "neighbours_A": {"Si": [2.35, 2.38, 2.58, 2.77], "Ti": [2.8]}, "next_atom_beyond_those_A": 2.97, "Voronoi_volume_A3": 17.4, "Bader_charge_e": -0.94}, "top": "A saddle that converged only to 0.18 eV/Å.", "top_over_its_two_ends_eV": {"r²SCAN": [0.35, 0.56]}, "top_over_the_lowest_form_eV": {"r²SCAN": 2.2}}, {"hop": 2, "between_forms": ["D", "F"], "atoms_that_move_A": [["Ti", 3.27], ["Si", 1.31]], "Ti_at_the_top": {"height_A": 0.36, "neighbours_A": {"Si": [2.41, 2.45, 2.54, 2.57], "P": [2.65]}, "next_atom_beyond_those_A": 2.97, "Voronoi_volume_A3": 18.0}, "top_over_its_two_ends_eV": {"r²SCAN": [2.08, 1.89]}, "top_over_the_lowest_form_eV": {"r²SCAN": 3.6}}, {"hop": 3, "between_forms": ["one that isn't listed", "E"], "atoms_that_move_A": [["Ti", 3.33]], "Ti_at_the_top": {"height_A": 1.05, "neighbours_A": {"P": [2.47], "Si": [2.52, 2.53, 2.54, 2.68, 2.7]}, "next_atom_beyond_those_A": 3.03, "Voronoi_volume_A3": 16.6, "Bader_charge_e": 1.29}, "top_over_the_lowest_form_eV": {"r²SCAN": 3.61}}, {"hop": 4, "between_forms": ["one that isn't listed", "one that isn't listed"], "atoms_that_move_A": [["Ti", 3.03], ["Si", 1.09]], "Ti_at_the_top": {"height_A": 0.97, "neighbours_A": {"Si": [2.41, 2.43, 2.5, 2.56, 2.76, 3.01], "P": [2.48], "Ti": [2.97]}, "next_atom_beyond_those_A": 3.45, "Voronoi_volume_A3": 17.3, "Bader_charge_e": 1.22}, "top_over_the_lowest_form_eV": {"r²SCAN": 3.62}}, {"hop": 5, "between_forms": ["B", "C"], "atoms_that_move_A": [["P", 2.46], ["Si", 2.22], ["Si", 1.0], ["Si", 0.98], ["Si", 0.83]], "P_at_the_top": {"height_A": 0.92, "neighbours_A": {"Si": [2.35, 2.39, 2.56, 2.57, 2.68, 2.7], "Ti": [2.44, 2.51]}, "next_atom_beyond_those_A": 3.42, "Voronoi_volume_A3": 14.3, "Bader_charge_e": -1.15}, "top_over_its_two_ends_eV": {"r²SCAN": [2.29, 2.28]}, "top_over_the_lowest_form_eV": {"r²SCAN": 3.69}}], "lowest_route_along_[1-10]": {"highest_hop": 4, "migration_barrier_eV": {"r²SCAN": 3.62, "PBEsol": 4.22, "RPBE": 3.6}}, "lowest_route_along_the_normal_to_[1-10]": {"highest_hop": 5, "migration_barrier_eV": {"r²SCAN": 3.69, "PBEsol": 4.22, "RPBE": 3.6}}}], "result": {"in the perfect crystal": {"migration_barrier_eV": {"r²SCAN": 2.38, "PBEsol": 2.65, "RPBE": 2.27}}, "along [1-10]": {"migration_barrier_eV": {"r²SCAN": 3.62, "PBEsol": 4.22, "RPBE": 3.6}}, "along the normal to [1-10]": {"migration_barrier_eV": {"r²SCAN": 3.69, "PBEsol": 4.22, "RPBE": 3.6}}, "segregation_energy_eV_negative_if_bound": {"r²SCAN": -4.57, "PBEsol": -4.34, "RPBE": -4.09}, "easiest_top_over_the_lowest_state_in_the_perfect_crystal_eV": {"r²SCAN": -0.96, "PBEsol": -0.13, "RPBE": -0.49}, "easiest_direction_less_the_perfect_crystal_eV": {"r²SCAN": 1.24, "PBEsol": 1.56, "RPBE": 1.33}, "agreement": "The methods agree on the sign. In r²SCAN, PBEsol and RPBE the migration barrier is higher along the boundary. They span 0.32 eV, or 21% of the largest.", "with_the_segregation_energy_counted": {"about": "That difference plus the segregation energy is the change in the activation energy of the flux that this defect carries, while it's dilute and in equilibrium with the perfect crystal. A strongly bound one soon fills its sites, and then gains less. Another defect may carry more.", "easiest_direction_less_the_perfect_crystal_eV": {"r²SCAN": -3.33, "PBEsol": -2.78, "RPBE": -2.76}, "agreement": "The methods agree on the sign. In r²SCAN, PBEsol and RPBE that flux has a lower activation energy along the boundary. They span 0.57 eV, or 17% of the largest."}, "log10_rates": {"about": "The common logarithm of (kT/h) exp(−E/kT), per second, with that migration barrier as E. The prefactor is assumed, and entropies and correlation are left out, so it may be off by a few powers of ten. It's for a defect that is already there.", "at_100_C": {"easiest direction": {"r²SCAN": -36.0, "PBEsol": -44.1, "RPBE": -35.7, "spread": 8.4}, "perfect crystal": {"r²SCAN": -19.3, "PBEsol": -22.9, "RPBE": -17.8, "spread": 5.1}}, "at_400_C": {"easiest direction": {"r²SCAN": -14.0, "PBEsol": -18.4, "RPBE": -13.8, "spread": 4.6}, "perfect crystal": {"r²SCAN": -4.7, "PBEsol": -6.7, "RPBE": -3.8, "spread": 2.9}}}}, "structures": {"of": "P in place of Ti, with one Ti vacancy, at the boundary, relaxed in r²SCAN", "cell_A": [[9.5151, 0.0, 0.0], [3.6002, 7.5218, 0.0], [0.0, 0.0, 28.5201]], "boundary_at_z_A": 14.26, "symbols": "Si Si Si Si Si Si Si Si Si Si Si Si Ti Ti Ti Ti Ti Ti Ti Ti Si Si Si Si Si Si Si Si Si Si Si Si Si Si Si Si Si Si Si Si Si Si Si Si Si Si Si Si Si Si Si Si Si Si Si Si Si Si Si Si Si Si Si Si Si Si Si Si Si Si Si Si Si Si Si Si Si Si Si Si Si Si Si Si Si Si Si Si Si Si Si Si Si Si Si Si Si Si Si Si Si Si Si Si Ti Ti Ti Ti Ti Ti Ti Ti Ti Ti Ti Ti Ti Ti Ti Ti Ti Ti Ti Ti Ti Ti Ti Ti Ti Ti Ti Ti Ti Ti Ti Ti Ti Ti Ti Ti Ti Ti P", "lowest_form_A": [[0.09, 6.03, 0.62], [2.33, 2.71, 0.8], [2.41, 7.12, 0.99], [1.09, 3.11, 26.73], [-0.12, 5.99, 26.88], [1.19, 0.91, 28.02], [4.85, 6.03, 0.62], [7.09, 2.71, 0.8], [7.17, 7.12, 0.99], [5.85, 3.11, 26.73], [4.64, 5.99, 26.88], [5.94, 0.91, 28.02], [-0.02, 3.61, 1.32], [1.09, 0.76, 1.96], [3.6, 1.86, 27.32], [2.4, 4.92, 28.02], [4.74, 3.61, 1.32], [5.85, 0.76, 1.96], [8.36, 1.86, 27.32], [7.16, 4.92, 28.02], [2.36, 4.87, 2.14], [3.52, 1.9, 2.77], [0.05, 5.92, 3.02], [1.17, 3.08, 3.53], [1.14, 0.72, 4.51], [1.18, 5.33, 5.15], [3.59, 1.82, 5.28], [3.61, 6.44, 5.87], [3.55, 4.13, 6.88], [-0.04, 1.21, 7.45], [1.25, 5.24, 7.66], [2.43, 2.31, 8.25], [2.35, -0.0, 9.25], [2.41, 4.62, 9.84], [0.06, 1.1, 9.94], [0.09, 5.75, 10.64], [0.01, 3.42, 11.53], [1.18, 0.29, 12.07], [2.13, 4.54, 12.41], [4.88, 3.41, 11.5], [3.64, 6.06, 13.89], [5.48, 0.6, 15.42], [1.06, 4.89, 14.84], [1.07, 0.37, 15.4], [1.26, 2.67, 16.34], [0.01, 5.63, 16.97], [3.51, 1.6, 17.08], [2.35, 4.5, 17.68], [2.44, 6.8, 18.72], [2.42, 2.2, 19.29], [-0.03, 5.72, 19.48], [-0.04, 1.1, 20.07], [0.02, 3.42, 21.06], [3.61, 6.31, 21.65], [2.34, 2.32, 21.83], [1.17, 5.21, 22.41], [1.25, 7.52, 23.42], [1.23, 2.9, 24.04], [3.55, 6.44, 24.18], [3.53, 1.8, 24.77], [3.61, 4.06, 25.82], [2.39, 7.05, 26.36], [7.11, 4.87, 2.14], [8.28, 1.9, 2.77], [4.8, 5.92, 3.02], [5.93, 3.08, 3.52], [5.9, 0.72, 4.51], [5.94, 5.34, 5.15], [8.35, 1.82, 5.28], [8.36, 6.44, 5.87], [8.31, 4.13, 6.87], [4.72, 1.21, 7.45], [6.01, 5.24, 7.65], [7.18, 2.32, 8.2], [7.1, 0.01, 9.24], [7.14, 4.64, 9.83], [4.74, 1.12, 9.95], [4.84, 5.73, 10.63], [7.2, 4.45, 12.43], [5.93, 0.4, 11.98], [8.35, 6.15, 13.86], [8.52, 1.59, 12.64], [6.42, 7.73, 13.84], [8.41, 1.6, 14.91], [5.79, 4.96, 14.7], [7.19, -0.3, 13.87], [5.94, 2.77, 16.32], [4.76, 5.56, 16.93], [8.26, 1.56, 17.29], [7.11, 4.51, 17.72], [7.18, 6.83, 18.71], [7.12, 2.22, 19.36], [4.72, 5.71, 19.48], [4.71, 1.1, 20.08], [4.78, 3.42, 21.08], [8.37, 6.32, 21.66], [7.1, 2.31, 21.86], [5.92, 5.21, 22.41], [6.0, 7.52, 23.42], [5.98, 2.9, 24.05], [8.31, 6.44, 24.18], [8.29, 1.8, 24.77], [8.36, 4.06, 25.82], [7.15, 7.05, 26.36], [2.4, 7.06, 3.68], [3.54, 4.17, 4.33], [1.2, 2.96, 6.08], [2.36, 0.08, 6.67], [3.62, 6.37, 8.44], [0.02, 3.49, 9.01], [2.43, 2.29, 10.83], [1.19, 2.56, 13.73], [3.51, 3.83, 15.4], [2.41, 6.75, 16.14], [1.17, 0.44, 17.92], [0.02, 3.37, 18.5], [2.38, 4.56, 20.26], [1.2, 7.48, 20.86], [-0.01, 1.16, 22.62], [3.57, 4.07, 23.24], [1.22, 5.25, 24.95], [1.18, 0.7, 25.57], [7.15, 7.06, 3.68], [8.29, 4.17, 4.33], [5.95, 2.96, 6.07], [7.12, 0.07, 6.67], [8.37, 6.38, 8.44], [4.78, 3.49, 9.01], [7.16, 2.3, 10.74], [7.21, 6.85, 11.44], [2.44, 6.86, 11.45], [6.06, 2.56, 13.72], [8.23, 4.0, 15.47], [7.11, 6.7, 16.15], [5.92, 0.47, 17.93], [4.75, 3.35, 18.51], [7.13, 4.58, 20.27], [5.96, 7.47, 20.86], [4.75, 1.16, 22.63], [8.33, 4.07, 23.23], [5.98, 5.25, 24.96], [5.94, 0.7, 25.58], [3.63, 2.34, 13.21]], "top_of_the_easiest_route_A": [[0.09, 6.03, 0.62], [2.33, 2.71, 0.8], [2.41, 7.12, 0.99], [1.09, 3.11, 26.73], [-0.12, 5.99, 26.88], [1.19, 0.91, 28.02], [4.85, 6.03, 0.62], [7.09, 2.71, 0.8], [7.17, 7.12, 0.99], [5.85, 3.11, 26.73], [4.64, 5.99, 26.88], [5.94, 0.91, 28.02], [-0.02, 3.61, 1.32], [1.09, 0.76, 1.96], [3.6, 1.86, 27.32], [2.4, 4.92, 28.02], [4.74, 3.61, 1.32], [5.85, 0.76, 1.96], [8.36, 1.86, 27.32], [7.16, 4.92, 28.02], [2.35, 4.86, 2.13], [3.52, 1.87, 2.75], [0.04, 5.9, 3.01], [1.18, 3.04, 3.51], [1.13, 0.67, 4.49], [1.18, 5.26, 5.12], [3.58, 1.76, 5.25], [3.62, 6.36, 5.84], [3.52, 4.05, 6.81], [-0.04, 1.1, 7.42], [1.25, 5.14, 7.62], [2.43, 2.19, 8.2], [2.34, -0.14, 9.2], [2.44, 4.44, 9.8], [0.09, 0.95, 9.92], [0.05, 5.59, 10.63], [0.04, 3.15, 11.45], [1.19, 0.08, 12.3], [1.97, 4.49, 12.33], [3.54, 2.57, 13.16], [3.47, 6.02, 13.82], [2.89, 1.52, 15.16], [1.16, 5.06, 14.83], [0.91, 0.34, 15.14], [1.14, 2.87, 16.4], [0.08, 5.73, 17.0], [3.62, 1.69, 17.35], [2.36, 4.56, 17.75], [2.46, 6.9, 18.76], [2.41, 2.31, 19.39], [-0.01, 5.81, 19.53], [-0.01, 1.17, 20.11], [0.04, 3.48, 21.12], [3.62, 6.39, 21.72], [2.36, 2.38, 21.89], [1.18, 5.27, 22.44], [1.25, 7.56, 23.44], [1.23, 2.94, 24.07], [3.56, 6.48, 24.22], [3.54, 1.83, 24.79], [3.6, 4.08, 25.83], [2.39, 7.07, 26.38], [7.11, 4.86, 2.13], [8.28, 1.87, 2.75], [4.79, 5.91, 3.01], [5.94, 3.04, 3.5], [5.89, 0.67, 4.49], [5.94, 5.27, 5.09], [8.35, 1.76, 5.26], [8.37, 6.36, 5.83], [8.31, 4.04, 6.82], [4.72, 1.11, 7.38], [5.98, 5.17, 7.55], [7.2, 2.2, 8.13], [7.11, -0.12, 9.17], [7.09, 4.52, 9.62], [4.73, 0.97, 9.88], [4.86, 5.52, 10.66], [4.81, 3.11, 11.24], [5.98, 0.22, 11.82], [7.6, 4.33, 11.95], [8.6, 1.3, 12.61], [8.15, 7.9, 13.73], [8.27, 1.62, 14.87], [5.93, 4.94, 15.54], [6.18, 0.38, 15.41], [6.02, 2.66, 16.32], [4.58, 5.78, 17.18], [8.29, 1.69, 17.3], [7.2, 4.57, 17.8], [7.19, 6.9, 18.76], [7.16, 2.3, 19.4], [4.77, 5.8, 19.59], [4.74, 1.18, 20.12], [4.8, 3.48, 21.11], [8.39, 6.39, 21.7], [7.11, 2.37, 21.89], [5.95, 5.27, 22.45], [6.01, 7.57, 23.44], [5.99, 2.94, 24.08], [8.32, 6.48, 24.21], [8.3, 1.83, 24.79], [8.36, 4.08, 25.83], [7.15, 7.07, 26.38], [2.39, 7.02, 3.67], [3.54, 4.12, 4.29], [1.19, 2.89, 6.06], [2.37, -0.0, 6.62], [3.61, 6.24, 8.42], [0.03, 3.36, 8.95], [2.4, 2.07, 10.8], [2.44, 6.7, 11.32], [1.04, 2.68, 13.79], [3.56, 3.98, 15.54], [2.44, 6.85, 16.19], [1.2, 0.6, 17.94], [0.03, 3.46, 18.57], [2.4, 4.66, 20.31], [1.23, 7.54, 20.9], [0.01, 1.22, 22.65], [3.59, 4.12, 23.27], [1.24, 5.28, 24.97], [1.19, 0.72, 25.59], [7.15, 7.03, 3.66], [8.3, 4.12, 4.29], [5.94, 2.9, 6.03], [7.12, -0.02, 6.62], [8.38, 6.27, 8.37], [4.78, 3.36, 8.86], [7.18, 2.16, 10.66], [7.18, 6.7, 11.4], [5.49, 4.22, 13.29], [8.35, 4.02, 15.62], [7.29, 6.91, 16.22], [5.95, 0.56, 17.97], [4.82, 3.48, 18.56], [7.15, 4.66, 20.32], [5.99, 7.56, 20.91], [4.76, 1.21, 22.65], [8.35, 4.11, 23.27], [5.99, 5.28, 24.97], [5.95, 0.72, 25.59], [-2.13, 5.69, 13.92]]}, "notes_on_the_results": {"doubts": ["For P in place of Ti, with one Ti vacancy, at the boundary: in this narrow cell it can travel through its periodic image, by a closed row of displaced atoms or by leaving a part of itself behind, which is no lone defect's route. Such forms, and the hops whose proposed paths do so, were set aside. ", "For P in place of Ti, with one Ti vacancy, at the boundary: its highest hop along the normal to [1-10] moves 5 atoms at once, by 7.5 Å in all, in a cell only 8.3 Å wide, so its barrier may depend on that width.", "For P in place of Ti, with one Ti vacancy, in the perfect crystal: its lowest form has an atom on another element's site, and might come apart. Such forms weren't sought systematically, so other cells may have one that was missed. In r²SCAN, at the relaxations' settings, it lies 0.18 eV under the lowest relaxed form with none, from which its barriers would be that much lower.", "For P in place of Ti, with one Ti vacancy, in the perfect crystal: its route in any direction passes a form with an atom on another element's site, and such routes weren't sought systematically."]}, "run_times": ["search for forms and paths on the learned potential PET-MAD, 2 runs (143 atoms): 2,749 to 6,858 s each on 16 vCPUs (AMD EPYC).", "r²SCAN relaxations of forms, paths and saddles in the DFT code, 33 runs (143 atoms): 19 to 364 s each on one H100.", "force constants on the learned potential PET-MAD, from which DFT's optimiser starts, 28 runs (143 atoms): 33 to 397 s each on 8 vCPUs (AMD EPYC, AMD EPYC 9755, Intel Xeon).", "search for forms and paths on the learned potential PET-MAD, 32 runs (95 to 143 atoms): 25 to 3,494 s each on 8 vCPUs (AMD EPYC, Intel Xeon).", "r²SCAN single point, with a search for lower electronic states, in the DFT code, 12 runs (143 atoms): 29 to 45 s each on one H100.", "PBEsol stresses of the perfect crystal, for its lattice, in the DFT code (6 atoms): 76 s on 16 vCPUs (AMD EPYC).", "PBEsol single point, with a search for lower electronic states, in the DFT code, 5 runs (143 to 144 atoms): 19 to 26 s each on one H100.", "RPBE stresses of the perfect crystal, for its lattice, in the DFT code (6 atoms): 59 s on 16 vCPUs (AMD EPYC).", "RPBE single point, with a search for lower electronic states, in the DFT code, 5 runs (143 to 144 atoms): 17 to 19 s each on one H100.", "r²SCAN single point, with a search for lower electronic states, in the DFT code (144 atoms): 26 s on one H200.", "r²SCAN relaxations of forms, paths and saddles in the DFT code, 7 runs (95 atoms): 178 to 1,496 s each on 8 vCPUs (AMD EPYC, AMD EPYC 9755, Intel Xeon).", "r²SCAN single point, with a search for lower electronic states, in the DFT code, 7 runs (95 to 96 atoms): 278 to 570 s each on 8 vCPUs (AMD EPYC, AMD EPYC 9755, Intel Xeon).", "PBEsol single point, with a search for lower electronic states, in the DFT code, 4 runs (95 to 96 atoms): 115 to 213 s each on 8 vCPUs (AMD EPYC, AMD EPYC 9755).", "RPBE single point, with a search for lower electronic states, in the DFT code, 4 runs (95 to 96 atoms): 99 to 190 s each on 8 vCPUs (AMD EPYC, AMD EPYC 9755)."]}